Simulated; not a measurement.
{"formula": "CuAsO4", "space_group": "C2/m", "property": "point defect", "of": {"defect": "F on O's site", "site": ["O", "4i", 0.1514, 0, 0.586]}, "method": {"name": "r²SCAN+rVV10 supercell at one k-point, searched from several starting structures in PBEsol, corrected for its size, and set against HSE06's band edges", "program": "VASP 6.6.1, with our DFT code for the band edges and the permittivity, and pydefect 0.10.1 for the correction"}, "notes": ["Only the nearest neighbours are listed, so longer bonds may be left out.", "The remaining notes are on the crystal's structure and ground state.", "In our tests on oxides and fluorides of Cu or Ag that is beyond divalent, the gap in r²SCAN+rVV10 was typically 45 to 65% narrower than HSE06's, which may itself be too wide."], "caution": "Some of these results are doubtful; see the notes after them.", "values": {"host_band_gap_eV": 2.15, "stable_charges": [1, 0], "further_charges_may_be_stable": true, "transition_levels": [{"charges": "+1/0", "above_valence_band_eV": null, "below_conduction_band_eV": null}], "formation_energy_with_fermi_level_at_valence_band_top_eV": {"+1": -1.23, "0": null}, "formation_energy_with_fermi_level_in_mid_gap_eV": -0.15, "growth_for_these_energies": {"chemical_potentials_from_elements_at_0_K_eV": {"F": -1.9, "O": 0.0}, "in_equilibrium_with": ["the phases into which the crystal would decompose, in its place", "solid CuAs₂O₆ from Alexandria", "solid Cu₃(AsO₄)₂ from the Materials Project", "solid CuF₂ from the Materials Project"]}, "unpaired_electrons": {"+1": 0, "0": 1}}, "structure": {"cell": {"a": 9.242, "b": 2.711, "c": 5.917, "beta": 122.2}, "sites": [["Cu", "2a", 0, 0, 0], ["As", "2d", 0, 0.5, 0.5], ["O", "4i", 0.1514, 0, 0.586], ["O", "4i", 0.4394, 0, 0.1384]], "relaxed_in": "r²SCAN+rVV10", "starting_structure": "a calculated one from the Alexandria database"}, "ground_state": {"method": "r²SCAN+rVV10", "program": "our DFT code", "energy_above_hull_meV_per_atom": 95, "magnetic_order": "none"}, "notes_on_the_results": {"notes": ["Charges from +1 to −1 were calculated, in a supercell of 72 atoms whose images lie 9.6 Å apart. There, at one mean-value k-point, away from Γ, VASP relaxed ten defect structures with PBEsol, and then, with r²SCAN+rVV10, the best at each charge that the defect held. A relaxation stops, often at its first step in the second functional, once it is predicted to gain under 4 meV more in the first or 8 meV in the second, and that gain is counted. One that runs out of steps may have up to 50 meV left. The size correction (after Kumagai and Oba) uses a static permittivity of 4.5 to 18.0 by axis. Of two sites it is on the one that is lowest at a charge of +1, by 0.62 eV in PBEsol. Its other charges were started only there, and on another site its levels may differ.", "Aligned by the mean electrostatic potential, HSE06's valence-band top lies 0.98 eV below r²SCAN+rVV10's, and its conduction-band bottom 0.45 eV above r²SCAN+rVV10's, whose gap is 0.72 eV with the supercell's settings. Unless it is said below, a deep level stays put while those edges move, so its depth changes by that edge's shift.", "It isn't known whether the defect can turn negative.", "At a charge of +1, it has 2 As at 1.96 to 2.00 Å, where O had 2 As at 1.82 Å. At a charge of 0 the defect has the localised electron. 28% of its orbital is on one Cu, with 20% in all on two more Cu and 27% in all on four O nearby. The first Cu's 4 bonds to O, of 1.83 Å, lengthen by 0.02 Å.", "By these energies the crystal can't form from O₂ at 1000 K and 1 bar (−1.10 eV for O), so, of the growths that its competing phases allow, the one that needs the least of that gas is taken, whether or not it is the best. These energies put the crystal 90 meV per atom above its competing phases of other formulas, so it is taken as level with them, which narrows the chemical potentials' range or fixes them.", "The following capture's numbers are only for information, and aren't settled, since the energy of one of its two charges isn't. At a charge of 0 the defect can capture a hole from the valence-band top, which frees 1.52 eV. The atoms then move, by 1.0 amu^½ Å in mass-weighted distance, and give 0.26 eV to phonons, so the emission peaks at 1.26 eV. Of that relaxation, 0.11 eV is the correction for the cell's size, mostly for the ions' polarisation beyond it. The motion and its forces are only those within the cell. By the forces that set off that motion, the phonons' mean energy is 66 meV, and so the Huang–Rhys factor is 4.0. That makes the band 0.31 eV wide at half its height in the cold, and 0.33 eV at 300 K. The two states' parabolas cross 1.5 eV up, which is the classical barrier to capture without light. Any error in HSE06's gap passes into these energies.", "At a charge of −1 the extra electrons spread widely from each of the search's usual starting structures that settled in PBEsol, whose conduction band lies too low. A DX centre isn't ruled out.", "At a charge of 0 the electron is loosely trapped. In our tests such ones came out up to 1.1 eV deeper than in HSE06, so that charge's energy and levels aren't settled.", "These numbers aren't settled, and are only for information. With the Fermi level at the valence-band top, the formation energy came out at 0.30 eV at a charge of 0. A localised carrier's energy is from an orbital of the distorted cell without it, and moves with its band edge from r²SCAN to HSE06. Counted from the valence-band top, the runs put the level (+1/0) at 1.52 eV.", "With the Fermi level less than 1.23 eV above the valence-band top its energy is below zero, so it would form until it had pushed the Fermi level back. No growth is in equilibrium with so unstable a crystal. Its own atoms' chemical potentials are on average 0.09 eV higher than those that are used, and one element's may be many times that, which would shift the formation energies, but not the levels.", "The remaining notes are on the crystal's structure and ground state.", "Another structure of this formula, one built by analogy with a form of AuAsO₄, in space group C2/c, lies 16 meV per atom below the crystal."], "on_the_method": {"known_error": "Twenty donors' levels were 0.15 eV from measured ones on average, but the seven deeper than 0.1 eV were 0.4 off and the worst 1.4; formation energies were 0.5 eV off for Schottky and Frenkel pairs, nearly all in halides, and a like calculation of neutral oxygen vacancies was 0.8 eV off."}}, "run_times": {"this_property": ["Our DFT code, r²SCAN single point, 2 runs (6 atoms): 6 s (144 k-points) and 8 s (675 k-points) on 4 vCPUs (AMD EPYC).", "Our DFT code, r²SCAN single point with band energies, 3 runs (6 atoms, 400 k-points): from 7 s (bands at 33 k-points) to 16 s (bands at 498 k-points) on 4 vCPUs (AMD EPYC), summing to 31 s.", "Our DFT code, HSE06 single point with band energies (6 atoms, 240 k-points, bands at 5 k-points): 69 s on 16 vCPUs (AMD EPYC).", "Our DFT code, r²SCAN single point with band energies (6 atoms, 288 k-points, bands at 4 k-points): 8 s on 4 vCPUs (AMD EPYC).", "Our DFT code, r²SCAN DFPT Γ-point phonons, permittivity and Born charges with their ground state (6 atoms, 400 k-points, further k-points of its own for the field's response): 18 s on 16 vCPUs (AMD EPYC).", "pydefect, finite-size charge corrections, 16 runs: 2 to 4 s each on 4 vCPUs (AMD EPYC), summing to 50 s.", "Its runs, timed or not, include those on the perfect crystal, and any on an element, but not those behind its hull of competing phases."]}}